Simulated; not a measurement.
{"formula": "RbCaNpBr6", "space_group": "P-31c", "property": "refractive index and optical absorption", "method": {"name": "r²SCAN+rVV10 by independent particles, moved to HSE06's gap, without excitons, local fields, phonons or spin–orbit coupling", "program": "dft", "known_error": "We have no test on magnets, and in our tests on 54 other crystals with direct gaps over 1.2 eV, it missed the refractive index measured below the gap by 3% on average."}, "notes": ["In a magnet one shift for all transitions is crude, and those within an ion's own shell, which colour many such crystals, are missing. Its magnetic order, with its orbitals, has less symmetry than the given structure, and so adds to any difference between polarisations. Domains, or warmth, would average that part out. With Np, spin–orbit coupling could lower the edge by anything from almost nothing to about 1.2 eV, and no value from this spectrum is corrected for that. If p, d or f levels of Np form a band edge, spin–orbit coupling mixes them, which can brighten a weak or forbidden transition, though not one that parity forbids, and can shrink the spread between polarisations. r²SCAN+rVV10 misplaces the f levels of Np, so the transitions from or to them are unreliable.", "Spin–orbit coupling, which is left out, splits a partly filled f shell, and may change the gap and this spectrum markedly.", "The onsets share the error of HSE06's gap. We have no test on such magnets, and in our tests on four magnetic dioxides of actinides HSE06 missed the measured gap by 0.3 eV on average.", "The remaining notes are on the crystal's structure and ground state.", "A partly filled 5f shell has several states in r²SCAN, and a calculation can end in one that is up to 0.1 eV per atom above the lowest, with another gap and another ranking of the magnetic orders.", "The ground state's moments on neptunium are the spins alone, without the orbital moments that spin–orbit coupling brings. The real moments on neptunium, and their order, may be quite different, or they may vanish.", "r²SCAN puts the filled 5f levels of neptunium too high and the empty ones too low, so the real gap may be much wider than r²SCAN's, as it was by 1.5 to 2 eV in our tests of three dioxides.", "With spin–orbit coupling a gap in r²SCAN+rVV10 is usually too narrow, so it needn't be nearer the real one than the gap without.", "r²SCAN+rVV10 can choose the wrong magnetic order, or give one to a crystal that really has none."], "caution": "Some of these results are doubtful; see the notes after them.", "structure": {"cell": {"a": 7.536, "c": 14.028}, "sites": [["Rb", "2b", 0, 0, 0], ["Ca", "2c", "1/3", "2/3", 0.25], ["Np", "2d", "2/3", "1/3", 0.25], ["Br", "12i", -0.0015, 0.3744, 0.6319]], "relaxed_in": "r²SCAN+rVV10", "starting_structure": "a calculated one from the Alexandria database"}, "values": {"refractive_index_at_long_wavelengths": 1.68, "electronic_permittivity": 2.84, "refractive_index_at_589_nm": 1.71, "refractive_index_at_589_nm_by_polarisation": {"across c": 1.72, "along c": 1.69}, "birefringence_at_long_wavelengths": 0.023, "birefringence_at_589_nm": 0.027, "abbe_number": 38, "onset_of_direct_absorption_at_1_per_μm_eV": 5.01, "onset_above_band_gap_eV": 1.22, "onset_of_direct_absorption_at_10_per_μm_eV": 5.11, "direct_absorption_at_589_nm_per_μm": 0, "efficiency_of_an_ideal_solar_cell_0.5_μm_thick_by_direct_absorption_percent": 0.1}, "ground_state": {"method": "r²SCAN+rVV10", "program": "dft", "energy_above_hull_meV_per_atom": 49, "magnetic_order": "ferromagnetic", "kind_of_order_is_decided_in_this_method": false}, "notes_on_the_results": {"notes": ["Every transition is moved up by 1.89 eV, which makes the least direct gap 3.83 eV, as in HSE06. The band gap in HSE06 is 3.79 eV, and without phonons nothing is absorbed between the two.", "The transition across r²SCAN+rVV10's least direct gap, at Γ, is forbidden or nearly so: its Kane energy 2|p|²/m is under 0.01 eV. No transition at that point up to 3.0 eV higher has a mean Kane energy of 1 eV.", "Direct absorption that is under 1 per μm, but can still matter in a thick piece, begins at the least direct gap of 3.83 eV.", "Some polarisation reaches 1 per μm at 3.92 eV, but from 4.01 to 5.00 eV none does, and only at 5.10 eV do they all. By axis, it is first reached at 3.94 eV across c and 5.04 eV along c. In between, the strongest absorption falls back to 0.00 per μm, at 4.37 eV.", "Up to 11 eV, the mean ε₂, smoothed by 0.1 eV, has 5 peaks, of which the lowest in energy and the most prominent are 1.4 at 5.3 eV, 3.7 at 8.1 eV, 3.7 at 8.9 eV and 4.3 at 10.6 eV.", "The order of its spins splits polarisations that the given structure makes alike, so the spread of the onsets is unsure, and the birefringence may owe something to that order.", "A weaker band lies below the main absorption, and the onset at 1 per μm may be either's.", "The remaining notes are on the crystal's structure and ground state.", "The magnetic order is undecided, since the lowest states are too close to rank with confidence.", "A distortion to a lower symmetry strains the crystal by up to 0.9% and shifts atoms by up to 0.04 Å, which is averaged out in the structure that is given."]}, "run_times": {"this_property": ["HSE06 single point with band energies, 2 runs (18 atoms, 12 k-points, bands at 3 k-points, spin-polarised): 9.7 to 14 min each on 32 vCPUs (Intel Xeon).", "PBEsol+U single point, 3 runs (18 atoms, 4 k-points, spin-polarised): 37 s to 2.8 min each on 4 vCPUs (Intel Xeon), summing to 4.3 min.", "PBEsol+U search for the lowest filling of the orbitals (18 atoms, 4 k-points, spin-polarised, light settings): 7.2 min on 4 vCPUs (Intel Xeon).", "r²SCAN+rVV10 single point with independent-particle optics, 2 runs (18 atoms, 60 k-points, spin-polarised): 5.8 min (1 k-point for the optics, 72 empty bands) and 37 min (150 empty bands, k·p interpolation between the k-points) on 16 vCPUs (Intel Xeon).", "Together these used 25 vCPU-hours."]}}